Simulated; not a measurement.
{"material": "amorphous SiO₂/largely crystalline HfO₂ with an oxide layer of 75% Lu and 25% Al", "family": "dipole layers between amorphous silica and largely crystalline hafnia", "design": {"dopant": "Al", "codopant": "Lu", "share": 75}, "added_cations_1e14_per_cm2": {"Al": 1.81, "Lu": 5.44}, "method": "Learned potentials made this structure. NEP89 quenched the two films, and PET-MAD relaxed them, and then, with every mass set to 25 u, melted the middle of the stack at 5000 K, held it at 3200 K for 4.5 ps, cooled it to 1400 K in 9 ps and then to 100 K, and relaxed it. r²SCAN at 500 eV (PAW, Γ point, dipole correction) then relaxed it for up to 12 steps, towards 0.12 eV/Å. Atoms tagged 0 stayed where the potentials put them, and those tagged 2 moved as one body. The undoped stacks' and crystalline oxides' values were calculated beforehand in the DFT code, with the same PAW files. A threshold shift is the vacuum step of a blank, which is the same stack with a layer of HfO₂, less this stack's.", "check_against_measurements": "This method missed its check: for six elements, differences between mean shifts were 0.32 V off, where 0.25 was allowed and predicting no change gives 0.44. That supports a large change's direction, and not its size. The other quantities are unchecked. Measured with Al alone, in other stacks: +40 mV for each 10¹⁴/cm² (Suarez-Segovia et al., IEEE Electron Device Letters), and +0.12 V for 0.56 nm of its oxide (Zheng et al., IEEE Transactions on Electron Devices, 2022). No measured shift was compared for Lu.", "limits": "There is no silicon channel, gate metal or fixed charge, and the layer was put at the interface by hand. The potentials have no explicit long-range electrostatics. PET-MAD's energies favour large dipoles more than r²SCAN's do, so it probably exaggerates differences between layers. The slab's free faces can set its gap. The melt's height is fixed by an assumed volume for each oxide, which the added thickness mostly repeats.", "note": "This is one small glass. Its step scatters from glass to glass by 0.6 to 1.2 V, depending on the layer, so only the mean of many is a prediction. A state's shares are as the DFT code divides it among the atoms, and another division would give other shares.", "zero_of_the_shifts": "The blank only adds HfO₂ to HfO₂, which should shift nothing, yet its vacuum step lies 0.26 ± 0.05 V from that of the stack with no layer, for an unknown cause. So the zero of these shifts is unsure by about that much, and those from the blank were mostly more negative than the measured ones. This layer's mean shift is negative from the blank and positive from the stack with no layer, so the calculation doesn't show which way it moves a threshold.", "threshold_shift_of_all_cells_V": {"mean": -0.116, "standard_error": 0.075, "cells": 128, "mean_from_the_stack_with_no_layer": 0.149}, "r2SCAN": {"vacuum_step_hafnia_less_silica_eV": -1.791, "slab_gap_eV": 4.201, "highest_filled_state_shares": {"Si": 0.02, "O": 0.94, "Hf": 0.01, "Al": 0.0, "Lu": 0.02}, "lowest_empty_state_shares": {"Si": 0.0, "O": 0.39, "Hf": 0.6, "Al": 0.0, "Lu": 0.0}, "threshold_shift_V": -0.291, "largest_force_left_eV_per_angstrom": 0.09, "dopants": {"Al": {"effective_coordination_number": 3.89, "oxygen_bond_angstrom": 1.761, "share_of_its_oxygens_on_Si": 0.62, "share_of_its_oxygens_on_Hf": 0.25}, "Lu": {"effective_coordination_number": 5.3, "oxygen_bond_angstrom": 2.199, "share_of_its_oxygens_on_Si": 0.32, "share_of_its_oxygens_on_Hf": 0.68}}, "Si_O_Si_bridges": 44, "oxygens_on_one_Si": 10, "O_O_bonds": 0}, "structure_from_the_learned_potentials": {"cell_angstrom": [10.5, 10.5, 29.0], "elements": "Si Si Si O O Si O Si O O O O O Si O Si O Si O O O Si O O Si O O O O O Si Si Si O Si Si O Si O O O O Si O Si O O O O O Si Si O O O Si Si O O O Si O O Si O O O O O O O O Hf O O O Hf O O O O O O O O O O O Hf Hf O O O O Hf O Hf Hf Hf Hf Hf O O O O Hf O Hf O Hf Hf O O O O Hf O O Hf O Hf Hf Hf O O Hf Hf O Hf Hf O O O O Hf O O O O O O O O O O O Al O O O Lu O Lu Al O Lu Lu O O Lu O O O Lu", "tags": "10000010011110101010001000001111110011000001101000111111111011110110100012221221221222211111122111212121121212221121112221122111221221211122122111111111111111111111", "positions_angstrom": [[3.656, 5.788, 11.98], [4.351, 6.326, 8.873], [2.448, 8.462, 8.024], [2.838, 4.144, 6.184], [7.627, 9.33, 5.326], [5.653, 1.527, 7.774], [5.121, 0.787, 9.09], [7.677, 0.293, 6.021], [6.146, 0.677, 6.454], [0.008, 6.421, 13.5], [2.913, 10.032, 17.878], [4.879, 6.594, 12.903], [1.032, 4.598, 10.771], [7.079, 5.138, 6.127], [7.688, 0.162, 14.113], [1.261, 4.443, 6.434], [0.607, 2.294, 9.63], [0.442, 7.311, 6.375], [4.286, 9.68, 11.002], [1.574, 8.473, 6.641], [0.241, 3.421, 5.633], [9.214, 2.897, 5.949], [6.941, 4.347, 11.114], [8.537, 1.519, 5.29], [8.112, 7.9, 5.957], [5.745, 7.101, 8.715], [7.882, 7.853, 7.578], [10.353, 6.924, 7.826], [9.264, 4.176, 9.592], [8.148, 9.839, 11.611], [10.498, 7.654, 9.359], [9.235, 10.153, 10.469], [5.474, 7.917, 13.742], [3.951, 6.218, 10.448], [7.291, 6.694, 8.567], [4.309, 4.074, 6.863], [5.364, 7.634, 15.345], [8.139, 9.369, 13.174], [3.362, 9.729, 8.372], [4.557, 2.524, 7.175], [8.149, 4.062, 5.565], [8.451, 0.153, 7.439], [8.473, 1.536, 8.307], [9.413, 8.86, 9.522], [3.864, 0.009, 9.688], [7.405, 5.312, 7.718], [1.447, 8.392, 9.287], [3.285, 7.091, 7.939], [7.002, 2.208, 8.377], [9.685, 7.836, 5.522], [3.814, 10.177, 12.523], [8.329, 4.963, 10.65], [8.055, 6.452, 9.956], [0.301, 2.952, 18.015], [0.246, 10.482, 11.05], [1.104, 2.563, 13.599], [1.216, 1.298, 10.742], [8.811, 1.033, 9.784], [2.149, 6.207, 12.393], [4.376, 4.826, 8.297], [0.489, 5.5, 12.086], [4.084, 4.261, 12.386], [1.454, 2.049, 12.116], [0.36, 3.888, 9.472], [0.984, 4.418, 8.054], [2.642, 0.934, 10.135], [2.328, 9.659, 12.8], [9.368, 2.627, 7.547], [10.48, 1.635, 14.26], [7.318, 6.586, 5.392], [1.026, 5.926, 5.796], [5.529, 4.662, 5.937], [1.459, 9.931, 19.531], [3.878, 6.458, 21.887], [6.366, 1.211, 23.646], [3.878, 9.957, 21.889], [4.017, 4.76, 18.378], [6.408, 6.458, 21.69], [1.161, 6.454, 21.711], [2.603, 4.671, 19.852], [6.365, 4.709, 23.644], [3.566, 1.204, 23.707], [8.02, 10.435, 18.378], [8.805, 8.206, 23.71], [1.12, 4.704, 23.667], [6.365, 8.214, 23.64], [9.135, 2.951, 21.895], [5.518, 9.672, 17.932], [6.59, 9.756, 19.619], [9.326, 4.899, 14.354], [9.622, 9.01, 13.577], [5.83, 3.798, 17.794], [2.619, 1.156, 19.795], [6.407, 9.965, 21.686], [2.417, 6.455, 23.29], [0.151, 10.002, 17.941], [1.44, 6.448, 19.578], [6.654, 3.202, 19.578], [10.253, 1.202, 22.19], [9.6, 1.262, 18.059], [7.658, 9.956, 23.274], [2.529, 8.196, 19.723], [1.162, 9.956, 21.709], [5.473, 1.337, 16.585], [7.984, 8.366, 16.404], [2.417, 2.953, 23.29], [7.864, 4.781, 19.915], [10.25, 4.702, 22.192], [2.839, 6.303, 17.929], [7.658, 6.455, 23.277], [2.417, 9.955, 23.291], [9.134, 9.954, 21.893], [0.492, 4.077, 13.358], [5.494, 6.481, 17.875], [6.41, 2.954, 21.687], [1.565, 2.903, 19.602], [0.069, 6.396, 18.134], [5.266, 8.14, 20.031], [7.658, 2.952, 23.276], [3.565, 8.205, 23.706], [4.996, 4.707, 22.171], [9.415, 4.662, 18.338], [6.921, 6.749, 16.292], [1.162, 2.949, 21.708], [3.881, 2.956, 21.891], [6.709, 6.455, 19.594], [4.136, 1.067, 18.132], [0.086, 4.637, 20.049], [4.995, 8.209, 22.168], [4.998, 1.207, 22.17], [9.341, 4.584, 16.261], [1.121, 8.206, 23.667], [8.804, 4.702, 23.708], [7.803, 8.149, 19.727], [10.251, 8.205, 22.192], [8.228, 2.763, 18.469], [10.47, 1.203, 19.984], [8.11, 3.167, 14.082], [1.122, 1.207, 23.667], [8.808, 1.202, 23.709], [8.414, 1.421, 16.21], [9.135, 6.454, 21.898], [3.564, 4.706, 23.705], [4.763, 9.315, 13.529], [2.466, 2.706, 14.416], [8.017, 6.234, 17.949], [8.792, 1.551, 14.464], [4.183, 1.221, 12.74], [5.348, 3.282, 14.44], [0.127, 6.985, 10.875], [6.958, 10.265, 16.334], [5.254, 4.78, 20.042], [9.353, 8.207, 18.238], [3.937, 2.748, 13.514], [3.225, 2.92, 18.048], [6.265, 4.581, 13.05], [0.782, 8.328, 12.606], [7.349, 5.623, 14.674], [5.554, 1.263, 19.755], [6.689, 2.973, 16.027], [0.063, 8.247, 20.062], [7.047, 8.15, 13.355], [9.226, 5.106, 12.008], [3.964, 8.142, 18.177]]}, "structure_after_r2SCAN": {"cell_angstrom": [10.5, 10.5, 29.0], "elements": "Si Si Si O O Si O Si O O O O O Si O Si O Si O O O Si O O Si O O O O O Si Si Si O Si Si O Si O O O O Si O Si O O O O O Si Si O O O Si Si O O O Si O O Si O O O O O O O O Hf O O O Hf O O O O O O O O O O O Hf Hf O O O O Hf O Hf Hf Hf Hf Hf O O O O Hf O Hf O Hf Hf O O O O Hf O O Hf O Hf Hf Hf O O Hf Hf O Hf Hf O O O O Hf O O O O O O O O O O O Al O O O Lu O Lu Al O Lu Lu O O Lu O O O Lu", "tags": "10000010011110101010001000001111110011000001101000111111111011110110100012221221221222211111122111212121121212221121112221122111221221211122122111111111111111111111", "positions_angstrom": [[3.695, 5.943, 11.977], [4.351, 6.326, 8.873], [2.448, 8.462, 8.024], [2.838, 4.144, 6.184], [7.627, 9.33, 5.326], [5.653, 1.527, 7.774], [5.148, 0.774, 9.086], [7.677, 0.293, 6.021], [6.146, 0.677, 6.454], [0.036, 6.562, 13.424], [3.118, 10.295, 17.677], [4.922, 6.798, 12.846], [1.072, 4.699, 10.723], [7.079, 5.138, 6.127], [7.815, 0.337, 14.002], [1.261, 4.443, 6.434], [0.633, 2.334, 9.637], [0.442, 7.311, 6.375], [4.304, 9.715, 11.006], [1.574, 8.473, 6.641], [0.241, 3.421, 5.633], [9.214, 2.897, 5.949], [6.96, 4.403, 11.031], [8.537, 1.519, 5.29], [8.112, 7.9, 5.957], [5.745, 7.101, 8.715], [7.882, 7.853, 7.578], [10.353, 6.924, 7.826], [9.292, 4.188, 9.582], [8.213, 9.838, 11.571], [10.506, 7.676, 9.335], [9.296, 10.186, 10.439], [5.53, 8.089, 13.717], [3.964, 6.291, 10.435], [7.291, 6.694, 8.567], [4.309, 4.074, 6.863], [5.39, 7.762, 15.304], [8.237, 9.481, 13.155], [3.362, 9.729, 8.372], [4.557, 2.524, 7.175], [8.149, 4.062, 5.565], [8.451, 0.153, 7.439], [8.473, 1.536, 8.307], [9.464, 8.918, 9.47], [3.883, 0.012, 9.672], [7.405, 5.312, 7.718], [1.464, 8.393, 9.293], [3.285, 7.091, 7.939], [7.002, 2.208, 8.377], [9.685, 7.836, 5.522], [3.894, 10.319, 12.504], [8.364, 5.001, 10.61], [8.113, 6.496, 9.929], [0.534, 3.194, 17.828], [0.302, 10.525, 11.049], [1.241, 2.721, 13.537], [1.273, 1.351, 10.732], [8.848, 1.071, 9.785], [2.182, 6.369, 12.347], [4.376, 4.826, 8.297], [0.528, 5.644, 12.001], [4.142, 4.434, 12.387], [1.553, 2.141, 12.072], [0.388, 3.922, 9.474], [0.984, 4.418, 8.054], [2.672, 0.957, 10.099], [2.422, 9.802, 12.848], [9.368, 2.627, 7.547], [10.63, 1.792, 14.215], [7.318, 6.586, 5.392], [1.026, 5.926, 5.796], [5.529, 4.662, 5.937], [1.686, 10.18, 19.322], [4.144, 6.704, 21.692], [6.632, 1.458, 23.451], [4.144, 10.203, 21.694], [4.233, 5.016, 18.201], [6.674, 6.704, 21.494], [1.427, 6.7, 21.515], [2.84, 4.933, 19.675], [6.631, 4.955, 23.448], [3.832, 1.45, 23.512], [8.255, 10.68, 18.216], [9.071, 8.452, 23.514], [1.386, 4.95, 23.471], [6.631, 8.46, 23.444], [9.401, 3.197, 21.7], [5.718, 9.928, 17.767], [6.818, 9.992, 19.437], [9.429, 5.023, 14.238], [9.723, 9.148, 13.574], [6.074, 4.09, 17.627], [2.864, 1.397, 19.616], [6.673, 10.211, 21.49], [2.683, 6.701, 23.095], [0.372, 10.243, 17.728], [1.661, 6.699, 19.366], [6.871, 3.441, 19.394], [10.519, 1.449, 21.994], [9.84, 1.505, 17.855], [7.924, 10.202, 23.079], [2.76, 8.443, 19.507], [1.428, 10.202, 21.514], [5.704, 1.635, 16.477], [8.102, 8.611, 16.241], [2.683, 3.199, 23.094], [8.093, 5.026, 19.726], [10.516, 4.948, 21.997], [3.043, 6.54, 17.727], [7.924, 6.702, 23.081], [2.683, 10.201, 23.095], [9.4, 10.2, 21.698], [0.618, 4.227, 13.277], [5.696, 6.728, 17.73], [6.676, 3.2, 21.492], [1.809, 3.153, 19.405], [0.275, 6.613, 17.925], [5.503, 8.384, 19.843], [7.924, 3.198, 23.081], [3.831, 8.451, 23.511], [5.262, 4.953, 21.975], [9.613, 4.888, 18.183], [7.067, 6.974, 16.156], [1.428, 3.195, 21.512], [4.147, 3.202, 21.696], [6.94, 6.701, 19.413], [4.353, 1.31, 17.976], [0.332, 4.877, 19.861], [5.261, 8.455, 21.973], [5.264, 1.453, 21.974], [9.392, 4.642, 16.14], [1.387, 8.452, 23.472], [9.07, 4.948, 23.512], [8.037, 8.388, 19.517], [10.517, 8.451, 21.997], [8.47, 2.954, 18.377], [10.732, 1.44, 19.783], [8.252, 3.308, 13.896], [1.388, 1.453, 23.472], [9.074, 1.448, 23.513], [8.6, 1.665, 16.06], [9.401, 6.701, 21.702], [3.83, 4.953, 23.51], [4.892, 9.523, 13.52], [2.602, 2.88, 14.35], [8.228, 6.467, 17.744], [8.936, 1.72, 14.31], [4.256, 1.372, 12.634], [5.508, 3.408, 14.32], [0.134, 7.046, 10.866], [7.147, 10.539, 16.215], [5.483, 5.026, 19.865], [9.569, 8.45, 18.013], [4.07, 2.89, 13.444], [3.459, 3.172, 17.886], [6.339, 4.758, 12.958], [0.875, 8.47, 12.559], [7.426, 5.715, 14.63], [5.783, 1.508, 19.597], [6.945, 3.262, 15.875], [0.299, 8.489, 19.849], [7.132, 8.274, 13.393], [9.254, 5.186, 11.965], [4.169, 8.391, 17.936]]}, "run_times": ["melt and quench of 2 cells with the learned potential PET-MAD, 64 runs (164 atoms): 2,341 to 5,345 s each on 4 vCPUs (AMD EPYC, Intel Xeon).", "r²SCAN relaxation, 128 runs (164 atoms): 129 to 1,800 s each on 16 vCPUs (AMD EPYC, Intel Xeon).", "HSE06 single point, 4 runs (164 atoms): 453 to 1,175 s each on 16 vCPUs (AMD EPYC, Intel Xeon)."]}